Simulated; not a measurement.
{"material": "amorphous Mg₁O₀.₈₆N₀.₁ on Si", "family": "amorphous insulators on silicon, germanium and other cubic channels", "design": {"channel": "Si", "host": "Mg", "guest": null, "share": 0.3, "nitrogen": 0.1}, "what": "one periodic stack of amorphous Mg₁O₀.₈₆N₀.₁ and Si(001), with two interfaces", "formula": "Mg76N8O80Si88", "method": "A stack is periodic, with two abrupt interfaces on Si(001), and has no native oxide, interlayer, hydrogen or fixed charge. The insulator has just enough extra anions to take the electrons of the faces' cut bonds. The insulator was melted and quenched between the faces by the learned potential PET-MAD, with every mass set to 25 u, under restraints that keep the channel whole, its back bonds free of anions, the anions apart and the film unpolarised. Then r²SCAN relaxed it for up to about eight steps at one k-point, with the channel's inner planes held, and lined up the two sides by the potentials at their atoms. The insulator's edges are medians over 6 cells of the glass alone, which PET-MAD quenched and r²SCAN relaxed. They are from PBE0 with 1/ε∞ of exact exchange, in one snapshot of PET-MAD's zero-point and 300 K vibrations. The channel's edges are HSE06's at r²SCAN's lattice, with the valence edge raised as spin–orbit coupling raises r²SCAN's. The code is our DFT code, but for the channel's lattice and spin–orbit shift and the glass's ε∞, which are VASP's.", "check_against_measurements": {"summary": "This method failed its check, against internal photoemission from one group on 12 channels and photoemission from seven groups on silicon. Between channels, a change in the insulator's conduction edge over the channel's valence edge was 0.68 eV off (root mean square), where 0.5 was allowed and predicting no change gives 0.70. A change of insulator was 0.69 eV off for electrons, against 0.64, and 0.87 for holes, against 0.92. Without silica, both were about twice as far off as predicting no change. Against internal photoemission, the conduction edges of insulators other than silica lay 0.5 eV too low on silicon, on average, and 0.5 eV too high on germanium. Barriers for holes were 0.7 eV too high on average, and Al₂O₃'s and HfO₂'s on silicon 0.9 to 2.3 eV too high. Nine of the alloy channels weren't compared, SiGe among them. The channel's gap, which the barrier for electrons subtracts, is unchecked, as are the density, the permittivity and the bonds.", "properties": {}}, "caveats": ["The potential feels no long-range field, and it sets where the ions near the interface end up, and so the interface's dipole. Melting eight pairs again in r²SCAN moved their mean barriers by up to 0.7 eV, and the standard errors leave that out.", "A stack has a gap if r²SCAN gives it over 0.3 eV at its one k-point. The others are averaged in, and the mean is unsound if they are the majority.", "By our own rule, a cell is partly crystallised if its cations' strongest Bragg peak is over half a perfect crystal's. Glassy ones have 0.15 to 0.4 of it, and some lie between.", "The hybrid's gaps of these glasses can miss those of real films by about 2 eV either way. Silica's is 9.9 eV against a measured 8.9 (Afanas'ev and Stesmans, 2000)."], "against_photoemission": "This very pair wasn't compared. In the check's MgO on Si, the insulator's conduction edge over the channel's valence edge is 0.80 eV below one group's measured value, and the barrier for holes is 0.31 eV above what follows from that group's gap of the insulator. Nitrogen moves the valence edge, and this design may miss by another amount.", "this_stack": {"electron_barrier_ev": 0.456, "hole_barrier_ev": 2.612, "r2scan_gap_at_one_k_point_ev": 1.119}, "mean_of_all_stacks": {"electron_barrier_ev": 0.842, "hole_barrier_ev": 2.226, "percent_with_a_gap": 100.0}, "partly_crystallised": false, "strongest_bragg_peak_of_the_cations": 0.246, "mean_atom_of_the_channel_faces": {"bonds_to_insulator_anions": 2.0, "bonds_to_insulator_cations": 0.25, "bonds_along_the_face": 0.0, "share_with_under_four_bonds": 0.0}, "largest_force_left_ev_angstrom": 0.062, "quench_ps": 14.1, "structure_from_learned_potential": {"lattice_angstrom": [[10.88, 0.0, 0.0], [0.0, 10.88, 0.0], [0.0, 0.0, 32.406]], "sites_fractional": [["Si", 0.9808, 0.9644, 0.4236], ["Si", 0.2602, 0.2715, 0.4229], ["Si", 0.0342, 0.5173, 0.4147], ["Si", 0.232, 0.734, 0.4204], ["Si", 0.523, 0.0324, 0.4203], ["Si", 0.7323, 0.2421, 0.4174], ["Si", 0.4731, 0.4663, 0.4243], ["Si", 0.7686, 0.7541, 0.4223], ["Si", 0.1346, 0.3732, 0.3743], ["Si", 0.3698, 0.1282, 0.3799], ["Si", 0.1214, 0.8704, 0.3777], ["Si", 0.3811, 0.6237, 0.3817], ["Si", 0.6163, 0.3752, 0.3769], ["Si", 0.8782, 0.1206, 0.3814], ["Si", 0.628, 0.8752, 0.3816], ["Si", 0.8784, 0.6235, 0.3774], ["Si", 0.9993, 0.2475, 0.3368], ["Si", 0.2493, 0.9993, 0.3372], ["Si", 0.9996, 0.7487, 0.3346], ["Si", 0.2564, 0.506, 0.3354], ["Si", 0.4951, 0.2478, 0.3354], ["Si", 0.7513, 0.9988, 0.3373], ["Si", 0.5018, 0.7515, 0.3383], ["Si", 0.7485, 0.4987, 0.3365], ["Si", 0.125, 0.125, 0.2938], ["Si", 0.375, 0.375, 0.2938], ["Si", 0.125, 0.625, 0.2938], ["Si", 0.375, 0.875, 0.2938], ["Si", 0.625, 0.125, 0.2938], ["Si", 0.875, 0.375, 0.2938], ["Si", 0.625, 0.625, 0.2938], ["Si", 0.875, 0.875, 0.2938], ["Si", 0.0, 0.0, 0.2518], ["Si", 0.25, 0.25, 0.2518], ["Si", 0.0, 0.5, 0.2518], ["Si", 0.25, 0.75, 0.2518], ["Si", 0.5, 0.0, 0.2518], ["Si", 0.75, 0.25, 0.2518], ["Si", 0.5, 0.5, 0.2518], ["Si", 0.75, 0.75, 0.2518], ["Si", 0.125, 0.375, 0.2098], ["Si", 0.375, 0.125, 0.2098], ["Si", 0.125, 0.875, 0.2098], ["Si", 0.375, 0.625, 0.2098], ["Si", 0.625, 0.375, 0.2098], ["Si", 0.875, 0.125, 0.2098], ["Si", 0.625, 0.875, 0.2098], ["Si", 0.875, 0.625, 0.2098], ["Si", 0.0, 0.25, 0.1679], ["Si", 0.25, 0.0, 0.1679], ["Si", 0.0, 0.75, 0.1679], ["Si", 0.25, 0.5, 0.1679], ["Si", 0.5, 0.25, 0.1679], ["Si", 0.75, 0.0, 0.1679], ["Si", 0.5, 0.75, 0.1679], ["Si", 0.75, 0.5, 0.1679], ["Si", 0.125, 0.125, 0.1259], ["Si", 0.375, 0.375, 0.1259], ["Si", 0.125, 0.625, 0.1259], ["Si", 0.375, 0.875, 0.1259], ["Si", 0.625, 0.125, 0.1259], ["Si", 0.875, 0.375, 0.1259], ["Si", 0.625, 0.625, 0.1259], ["Si", 0.875, 0.875, 0.1259], ["Si", 0.9951, 0.0068, 0.0847], ["Si", 0.2519, 0.2517, 0.0828], ["Si", 0.9978, 0.5033, 0.0824], ["Si", 0.25, 0.75, 0.0837], ["Si", 0.5066, 0.9968, 0.0813], ["Si", 0.7508, 0.2495, 0.0819], ["Si", 0.4964, 0.5033, 0.0846], ["Si", 0.7489, 0.7522, 0.0816], ["Si", 0.1241, 0.3796, 0.0404], ["Si", 0.3889, 0.132, 0.0408], ["Si", 0.1254, 0.8838, 0.0459], ["Si", 0.3734, 0.6257, 0.0403], ["Si", 0.6277, 0.3864, 0.0431], ["Si", 0.8725, 0.1219, 0.0379], ["Si", 0.6268, 0.8731, 0.0348], ["Si", 0.8827, 0.6352, 0.0388], ["Si", 0.0207, 0.2346, 0.9987], ["Si", 0.2372, 0.0243, 0.0056], ["Si", 0.0005, 0.7806, 0.9984], ["Si", 0.2695, 0.481, 0.9978], ["Si", 0.4942, 0.2805, 0.9985], ["Si", 0.7855, 0.9668, 0.9924], ["Si", 0.5077, 0.7262, 0.9936], ["Si", 0.7279, 0.5331, 0.0007], ["Mg", 0.9795, 0.0309, 0.678], ["Mg", 0.3593, 0.3836, 0.9221], ["Mg", 0.6781, 0.4092, 0.5451], ["Mg", 0.1593, 0.1231, 0.9317], ["O", 0.8454, 0.4169, 0.661], ["O", 0.75, 0.4992, 0.8573], ["Mg", 0.771, 0.848, 0.7449], ["O", 0.004, 0.2673, 0.9492], ["O", 0.8393, 0.4799, 0.5304], ["O", 0.5592, 0.543, 0.5528], ["O", 0.1831, 0.8427, 0.6041], ["O", 0.7791, 0.0727, 0.5923], ["Mg", 0.8591, 0.0756, 0.5365], ["Mg", 0.914, 0.3362, 0.709], ["O", 0.1582, 0.225, 0.4572], ["O", 0.0433, 0.027, 0.9007], ["Mg", 0.2709, 0.0374, 0.7001], ["O", 0.7632, 0.746, 0.5553], ["O", 0.082, 0.3658, 0.6831], ["O", 0.105, 0.7322, 0.9657], ["Mg", 0.6787, 0.3949, 0.6372], ["Mg", 0.3664, 0.8862, 0.4966], ["N", 0.5518, 0.2007, 0.7364], ["O", 0.5111, 0.7125, 0.8517], ["Mg", 0.3842, 0.1718, 0.7614], ["Mg", 0.4484, 0.2976, 0.6878], ["Mg", 0.8972, 0.6151, 0.8553], ["Mg", 0.9308, 0.3447, 0.5572], ["O", 0.1589, 0.6561, 0.6882], ["Mg", 0.4311, 0.5133, 0.7532], ["Mg", 0.0599, 0.9149, 0.7577], ["O", 0.4889, 0.0559, 0.5729], ["O", 0.4934, 0.48, 0.8983], ["Mg", 0.3617, 0.1325, 0.8652], ["O", 0.0704, 0.3781, 0.5931], ["O", 0.5904, 0.9319, 0.805], ["Mg", 0.5128, 0.8945, 0.6592], ["O", 0.1151, 0.983, 0.8096], ["Mg", 0.4136, 0.1447, 0.6186], ["O", 0.5128, 0.6758, 0.7511], ["O", 0.0207, 0.5782, 0.7958], ["Mg", 0.494, 0.9041, 0.8599], ["O", 0.1386, 0.6162, 0.4325], ["O", 0.3091, 0.2844, 0.6184], ["Mg", 0.2605, 0.8124, 0.9441], ["Mg", 0.9142, 0.1455, 0.885], ["Mg", 0.5881, 0.9116, 0.5598], ["N", 0.7388, 0.6864, 0.4676], ["Mg", 0.3313, 0.392, 0.8159], ["O", 0.0329, 0.2465, 0.7614], ["O", 0.2568, 0.2462, 0.9007], ["O", 0.7374, 0.027, 0.9501], ["Mg", 0.6451, 0.3231, 0.7715], ["Mg", 0.7574, 0.8481, 0.6662], ["O", 0.3757, 0.3727, 0.9864], ["N", 0.6455, 0.9391, 0.7036], ["O", 0.51, 0.43, 0.8001], ["Mg", 0.0489, 0.962, 0.5998], ["Mg", 0.9878, 0.3967, 0.7933], ["O", 0.404, 0.7478, 0.6772], ["O", 0.2365, 0.7476, 0.781], ["Mg", 0.8151, 0.8909, 0.5897], ["O", 0.8308, 0.4195, 0.7599], ["O", 0.0308, 0.1228, 0.6283], ["O", 0.1349, 0.1336, 0.9931], ["N", 0.3719, 0.3602, 0.4432], ["O", 0.2943, 0.2129, 0.8118], ["O", 0.9158, 0.8937, 0.6407], ["Mg", 0.8958, 0.3936, 0.9266], ["Mg", 0.245, 0.8305, 0.66], ["O", 0.3699, 0.974, 0.7507], ["Mg", 0.8677, 0.1417, 0.7619], ["O", 0.6414, 0.844, 0.6177], ["O", 0.9763, 0.205, 0.5203], ["N", 0.894, 0.8671, 0.9744], ["O", 0.2931, 0.4824, 0.5267], ["Mg", 0.0153, 0.471, 0.6407], ["Mg", 0.6448, 0.1403, 0.9196], ["O", 0.6484, 0.5777, 0.6419], ["Mg", 0.1155, 0.6162, 0.9208], ["O", 0.2478, 0.4877, 0.8572], ["O", 0.8667, 0.8691, 0.437], ["Mg", 0.1767, 0.3244, 0.7304], ["Mg", 0.6739, 0.0714, 0.8336], ["O", 0.9544, 0.9227, 0.5477], ["Mg", 0.6263, 0.6762, 0.5905], ["O", 0.7771, 0.7353, 0.7964], ["Mg", 0.896, 0.91, 0.9117], ["O", 0.251, 0.7832, 0.4671], ["Mg", 0.3732, 0.7855, 0.7381], ["O", 0.2954, 0.2105, 0.71], ["O", 0.2246, 0.7309, 0.8884], ["Mg", 0.6328, 0.1781, 0.5827], ["Mg", 0.4009, 0.6445, 0.8961], ["Mg", 0.5753, 0.5334, 0.8468], ["O", 0.4304, 0.7479, 0.9504], ["O", 0.7725, 0.2685, 0.8997], ["O", 0.2747, 0.5788, 0.6057], ["Mg", 0.1825, 0.6406, 0.8324], ["O", 0.0689, 0.676, 0.5327], ["Mg", 0.6628, 0.1295, 0.6908], ["Mg", 0.2458, 0.4128, 0.5814], ["Mg", 0.1308, 0.1054, 0.5023], ["O", 0.2312, 0.9765, 0.5288], ["O", 0.55, 0.2637, 0.9517], ["O", 0.5386, 0.0857, 0.8743], ["Mg", 0.8536, 0.6061, 0.7602], ["Mg", 0.7991, 0.8375, 0.5027], ["O", 0.4689, 0.0002, 0.4659], ["O", 0.571, 0.2727, 0.5277], ["O", 0.3205, 0.9557, 0.8581], ["Mg", 0.5826, 0.6578, 0.5029], ["Mg", 0.3873, 0.6155, 0.5581], ["Mg", 0.8612, 0.1964, 0.6276], ["Mg", 0.1246, 0.3737, 0.8805], ["O", 0.9961, 0.2813, 0.8458], ["Mg", 0.8678, 0.8787, 0.8247], ["O", 0.706, 0.99, 0.5167], ["Mg", 0.6437, 0.4044, 0.9203], ["O", 0.4402, 0.4808, 0.6934], ["O", 0.9632, 0.6307, 0.6183], ["Mg", 0.1556, 0.5624, 0.4952], ["O", 0.9999, 0.5061, 0.895], ["O", 0.8033, 0.3218, 0.4529], ["O", 0.2544, 0.4625, 0.7627], ["N", 0.1208, 0.9246, 0.6996], ["O", 0.0435, 0.9843, 0.4681], ["O", 0.3596, 0.9895, 0.647], ["N", 0.4576, 0.7854, 0.5417], ["Mg", 0.1512, 0.6123, 0.7484], ["Mg", 0.2813, 0.9211, 0.8013], ["Mg", 0.4413, 0.3939, 0.5041], ["O", 0.0008, 0.4676, 0.4619], ["Mg", 0.8179, 0.5941, 0.6599], ["O", 0.537, 0.5138, 0.4672], ["Mg", 0.5963, 0.7504, 0.7999], ["O", 0.2666, 0.9834, 0.9581], ["Mg", 0.1297, 0.9003, 0.8673], ["Mg", 0.5481, 0.6318, 0.6901], ["O", 0.9637, 0.7857, 0.8671], ["Mg", 0.5522, 0.0059, 0.7512], ["Mg", 0.1135, 0.1643, 0.8112], ["Mg", 0.3084, 0.5779, 0.6645], ["O", 0.7656, 0.315, 0.5892], ["Mg", 0.9816, 0.286, 0.4664], ["Mg", 0.1428, 0.2574, 0.6372], ["O", 0.6182, 0.6262, 0.984], ["Mg", 0.5784, 0.1122, 0.4995], ["O", 0.8129, 0.0049, 0.8644], ["O", 0.8887, 0.964, 0.7687], ["Mg", 0.3331, 0.9241, 0.5776], ["N", 0.8438, 0.7135, 0.706], ["O", 0.2403, 0.5112, 0.949], ["O", 0.7695, 0.4643, 0.9587], ["O", 0.8491, 0.1625, 0.6954], ["Mg", 0.0985, 0.8529, 0.5131], ["Mg", 0.7997, 0.3329, 0.8444], ["O", 0.5743, 0.2336, 0.6436], ["Mg", 0.0073, 0.7642, 0.676], ["Mg", 0.1284, 0.6774, 0.5912], ["Mg", 0.902, 0.6307, 0.5568], ["Mg", 0.8158, 0.5084, 0.4716], ["O", 0.7501, 0.2098, 0.8042], ["O", 0.6295, 0.1401, 0.4369]]}, "structure_after_r2scan": {"lattice_angstrom": [[10.88, 0.0, 0.0], [0.0, 10.88, 0.0], [0.0, 0.0, 32.406]], "sites_fractional": [["Si", 0.9774, 0.965, 0.4231], ["Si", 0.2573, 0.2727, 0.4226], ["Si", 0.0309, 0.5175, 0.4144], ["Si", 0.2277, 0.735, 0.42], ["Si", 0.5207, 0.0315, 0.4199], ["Si", 0.7292, 0.2417, 0.4172], ["Si", 0.4709, 0.4688, 0.4241], ["Si", 0.7667, 0.755, 0.4223], ["Si", 0.1318, 0.3739, 0.3742], ["Si", 0.3676, 0.1285, 0.3803], ["Si", 0.1188, 0.8719, 0.3776], ["Si", 0.379, 0.6257, 0.382], ["Si", 0.6144, 0.3765, 0.3774], ["Si", 0.8762, 0.1212, 0.3815], ["Si", 0.6264, 0.8748, 0.3816], ["Si", 0.8753, 0.6243, 0.3774], ["Si", 0.9981, 0.247, 0.3365], ["Si", 0.2491, 0.9992, 0.337], ["Si", 0.9992, 0.7478, 0.3345], ["Si", 0.2555, 0.5063, 0.3354], ["Si", 0.4945, 0.2476, 0.3356], ["Si", 0.7502, 0.9983, 0.3372], ["Si", 0.5008, 0.7512, 0.3378], ["Si", 0.7474, 0.4975, 0.3363], ["Si", 0.125, 0.125, 0.2938], ["Si", 0.375, 0.375, 0.2938], ["Si", 0.125, 0.625, 0.2938], ["Si", 0.375, 0.875, 0.2938], ["Si", 0.625, 0.125, 0.2938], ["Si", 0.875, 0.375, 0.2938], ["Si", 0.625, 0.625, 0.2938], ["Si", 0.875, 0.875, 0.2938], ["Si", 0.0, 0.0, 0.2518], ["Si", 0.25, 0.25, 0.2518], ["Si", 0.0, 0.5, 0.2518], ["Si", 0.25, 0.75, 0.2518], ["Si", 0.5, 0.0, 0.2518], ["Si", 0.75, 0.25, 0.2518], ["Si", 0.5, 0.5, 0.2518], ["Si", 0.75, 0.75, 0.2518], ["Si", 0.125, 0.375, 0.2098], ["Si", 0.375, 0.125, 0.2098], ["Si", 0.125, 0.875, 0.2098], ["Si", 0.375, 0.625, 0.2098], ["Si", 0.625, 0.375, 0.2098], ["Si", 0.875, 0.125, 0.2098], ["Si", 0.625, 0.875, 0.2098], ["Si", 0.875, 0.625, 0.2098], ["Si", 0.0, 0.25, 0.1679], ["Si", 0.25, 0.0, 0.1679], ["Si", 0.0, 0.75, 0.1679], ["Si", 0.25, 0.5, 0.1679], ["Si", 0.5, 0.25, 0.1679], ["Si", 0.75, 0.0, 0.1679], ["Si", 0.5, 0.75, 0.1679], ["Si", 0.75, 0.5, 0.1679], ["Si", 0.125, 0.125, 0.1259], ["Si", 0.375, 0.375, 0.1259], ["Si", 0.125, 0.625, 0.1259], ["Si", 0.375, 0.875, 0.1259], ["Si", 0.625, 0.125, 0.1259], ["Si", 0.875, 0.375, 0.1259], ["Si", 0.625, 0.625, 0.1259], ["Si", 0.875, 0.875, 0.1259], ["Si", 0.9963, 0.0055, 0.0848], ["Si", 0.2507, 0.2508, 0.0833], ["Si", 0.9985, 0.5009, 0.0829], ["Si", 0.2509, 0.7485, 0.0842], ["Si", 0.5066, 0.9955, 0.0821], ["Si", 0.7515, 0.2479, 0.0824], ["Si", 0.497, 0.5016, 0.085], ["Si", 0.7492, 0.751, 0.0817], ["Si", 0.1221, 0.3758, 0.0402], ["Si", 0.3851, 0.1276, 0.0422], ["Si", 0.1247, 0.8789, 0.0464], ["Si", 0.3714, 0.6214, 0.041], ["Si", 0.6255, 0.3816, 0.0439], ["Si", 0.8711, 0.1188, 0.038], ["Si", 0.6257, 0.8724, 0.0351], ["Si", 0.8826, 0.6306, 0.0395], ["Si", 0.0196, 0.2285, 0.999], ["Si", 0.2355, 0.019, 0.0065], ["Si", 1.0, 0.7744, 0.9997], ["Si", 0.2701, 0.4748, 0.9987], ["Si", 0.489, 0.2745, 0.001], ["Si", 0.7864, 0.9626, 0.9932], ["Si", 0.5085, 0.7217, 0.9961], ["Si", 0.7263, 0.5284, 0.0024], ["Mg", 0.9742, 0.0271, 0.677], ["Mg", 0.3463, 0.3851, 0.9192], ["Mg", 0.6726, 0.4081, 0.5435], ["Mg", 0.1603, 0.111, 0.9321], ["O", 0.8415, 0.4101, 0.6594], ["O", 0.7577, 0.4919, 0.8505], ["Mg", 0.7673, 0.8415, 0.7454], ["O", 0.997, 0.259, 0.9493], ["O", 0.8349, 0.4808, 0.53], ["O", 0.5562, 0.5422, 0.5538], ["O", 0.1798, 0.8384, 0.6053], ["O", 0.7768, 0.0723, 0.5926], ["Mg", 0.8558, 0.0743, 0.5364], ["Mg", 0.9088, 0.3309, 0.708], ["O", 0.1578, 0.2265, 0.458], ["O", 0.0409, 0.0168, 0.9024], ["Mg", 0.2662, 0.0336, 0.7007], ["O", 0.7578, 0.7454, 0.5555], ["O", 0.0782, 0.3616, 0.6833], ["O", 0.1018, 0.7269, 0.9659], ["Mg", 0.6729, 0.3923, 0.6359], ["Mg", 0.3621, 0.8853, 0.4967], ["N", 0.5485, 0.1941, 0.7376], ["O", 0.5153, 0.7044, 0.8542], ["Mg", 0.38, 0.1637, 0.762], ["Mg", 0.4474, 0.2929, 0.6901], ["Mg", 0.9025, 0.607, 0.8527], ["Mg", 0.9254, 0.3447, 0.5561], ["O", 0.1579, 0.6529, 0.6904], ["Mg", 0.4287, 0.5089, 0.7551], ["Mg", 0.0488, 0.9189, 0.7572], ["O", 0.4851, 0.0537, 0.5737], ["O", 0.4964, 0.472, 0.901], ["Mg", 0.3571, 0.123, 0.8658], ["O", 0.0652, 0.3741, 0.5926], ["O", 0.5844, 0.9241, 0.8061], ["Mg", 0.5097, 0.8907, 0.6601], ["O", 0.1088, 0.973, 0.81], ["Mg", 0.4102, 0.1411, 0.6195], ["O", 0.5148, 0.6692, 0.7524], ["O", 0.0162, 0.5678, 0.796], ["Mg", 0.4886, 0.8966, 0.8602], ["O", 0.1352, 0.6166, 0.4321], ["O", 0.3029, 0.2784, 0.6171], ["Mg", 0.2601, 0.8032, 0.946], ["Mg", 0.9082, 0.1365, 0.891], ["Mg", 0.5826, 0.9094, 0.5597], ["N", 0.7367, 0.6872, 0.4678], ["Mg", 0.3289, 0.3798, 0.8164], ["O", 0.0279, 0.2396, 0.7625], ["O", 0.2523, 0.2364, 0.9013], ["O", 0.7455, 0.0212, 0.9494], ["Mg", 0.6423, 0.318, 0.7726], ["Mg", 0.7546, 0.8425, 0.6665], ["O", 0.3754, 0.3677, 0.9856], ["N", 0.6424, 0.9331, 0.7045], ["O", 0.5065, 0.4227, 0.8018], ["Mg", 0.0458, 0.958, 0.5993], ["Mg", 0.9747, 0.3882, 0.7936], ["O", 0.4022, 0.7429, 0.6782], ["O", 0.2455, 0.7334, 0.7836], ["Mg", 0.8096, 0.891, 0.5899], ["O", 0.8245, 0.4123, 0.7572], ["O", 0.0262, 0.1195, 0.628], ["O", 0.1342, 0.1284, 0.9929], ["N", 0.3686, 0.363, 0.4421], ["O", 0.2892, 0.2021, 0.8124], ["O", 0.912, 0.8889, 0.6405], ["Mg", 0.8913, 0.3898, 0.9273], ["Mg", 0.2416, 0.8266, 0.6615], ["O", 0.3655, 0.9676, 0.7515], ["Mg", 0.8601, 0.1383, 0.7619], ["O", 0.6373, 0.8422, 0.6181], ["O", 0.9714, 0.2043, 0.5198], ["N", 0.8923, 0.86, 0.9766], ["O", 0.2887, 0.4803, 0.5265], ["Mg", 0.0114, 0.4657, 0.6402], ["Mg", 0.6391, 0.1278, 0.9212], ["O", 0.6449, 0.5753, 0.6427], ["Mg", 0.1125, 0.6096, 0.9216], ["O", 0.2498, 0.4701, 0.8601], ["O", 0.8643, 0.8694, 0.4374], ["Mg", 0.1718, 0.3195, 0.7312], ["Mg", 0.6709, 0.0627, 0.8346], ["O", 0.9497, 0.9199, 0.5472], ["Mg", 0.6226, 0.6746, 0.5912], ["O", 0.7778, 0.7316, 0.797], ["Mg", 0.8932, 0.9, 0.9135], ["O", 0.246, 0.7838, 0.467], ["Mg", 0.3749, 0.7786, 0.7394], ["O", 0.292, 0.2063, 0.7111], ["O", 0.2291, 0.7192, 0.8898], ["Mg", 0.6288, 0.1753, 0.5821], ["Mg", 0.4119, 0.6415, 0.9001], ["Mg", 0.5797, 0.5221, 0.8487], ["O", 0.4324, 0.7442, 0.9526], ["O", 0.7637, 0.2634, 0.9022], ["O", 0.2712, 0.5739, 0.6063], ["Mg", 0.1976, 0.6285, 0.8347], ["O", 0.0665, 0.6746, 0.5327], ["Mg", 0.6591, 0.1241, 0.6913], ["Mg", 0.2412, 0.409, 0.5809], ["Mg", 0.128, 0.1054, 0.5022], ["O", 0.2262, 0.975, 0.5296], ["O", 0.5502, 0.2459, 0.9558], ["O", 0.5341, 0.0768, 0.8753], ["Mg", 0.8471, 0.599, 0.7605], ["Mg", 0.7961, 0.8384, 0.5029], ["O", 0.4658, 0.9982, 0.4655], ["O", 0.5642, 0.2712, 0.5269], ["O", 0.3148, 0.9469, 0.8584], ["Mg", 0.5807, 0.6581, 0.5035], ["Mg", 0.3838, 0.6125, 0.5581], ["Mg", 0.8572, 0.1971, 0.6273], ["Mg", 0.1172, 0.362, 0.8812], ["O", 0.9888, 0.2709, 0.8475], ["Mg", 0.8675, 0.8739, 0.8258], ["O", 0.7013, 0.9898, 0.5172], ["Mg", 0.6343, 0.3867, 0.9272], ["O", 0.4375, 0.4764, 0.6951], ["O", 0.9611, 0.6266, 0.6185], ["Mg", 0.1517, 0.5606, 0.4947], ["O", 0.9985, 0.4983, 0.8955], ["O", 0.7986, 0.32, 0.4535], ["O", 0.2528, 0.455, 0.7644], ["N", 0.1151, 0.9222, 0.7003], ["O", 0.0408, 0.9856, 0.4677], ["O", 0.3568, 0.9859, 0.6485], ["N", 0.4512, 0.7843, 0.5424], ["Mg", 0.1494, 0.6056, 0.7506], ["Mg", 0.2752, 0.9119, 0.8015], ["Mg", 0.4351, 0.3919, 0.5026], ["O", 0.9981, 0.4662, 0.4616], ["Mg", 0.8155, 0.5886, 0.6601], ["O", 0.5318, 0.5162, 0.4678], ["Mg", 0.5976, 0.7425, 0.8017], ["O", 0.2674, 0.9753, 0.9593], ["Mg", 0.1247, 0.8899, 0.8682], ["Mg", 0.546, 0.6273, 0.6912], ["O", 0.9638, 0.7781, 0.8679], ["Mg", 0.5491, 0.9998, 0.7522], ["Mg", 0.1063, 0.1556, 0.8126], ["Mg", 0.3058, 0.5737, 0.6653], ["O", 0.7584, 0.3137, 0.5877], ["Mg", 0.9787, 0.2837, 0.4653], ["Mg", 0.1381, 0.2537, 0.6366], ["O", 0.6184, 0.6227, 0.9853], ["Mg", 0.5747, 0.1109, 0.4988], ["O", 0.8101, 0.998, 0.8657], ["O", 0.8799, 0.9617, 0.7698], ["Mg", 0.3292, 0.9189, 0.5778], ["N", 0.8411, 0.7081, 0.7064], ["O", 0.2368, 0.5074, 0.9504], ["O", 0.7665, 0.4596, 0.96], ["O", 0.8448, 0.1578, 0.6955], ["Mg", 0.0949, 0.8517, 0.5118], ["Mg", 0.7956, 0.3199, 0.8468], ["O", 0.5702, 0.2308, 0.6443], ["Mg", 0.0045, 0.7598, 0.6768], ["Mg", 0.1257, 0.6741, 0.5912], ["Mg", 0.898, 0.6311, 0.5564], ["Mg", 0.8131, 0.5085, 0.4709], ["O", 0.7449, 0.2029, 0.8052], ["O", 0.6268, 0.1386, 0.4366]]}, "definitions": "The barrier for holes is the channel's valence edge less the insulator's, and that for electrons is the insulator's conduction edge less the channel's. By our own rule, the glass's valence edge passes over one filled level for every 20 anions, which in oxides usually puts it 0.2 to 0.7 eV under the highest, and with nitrogen can put it further. Its conduction edge passes over up to as many empty levels that are spread over fewer than ten atoms.", "run_times": ["r²SCAN and HSE06 on the channel's crystal in our DFT code (8 atoms): 26 s on 16 vCPUs (Intel Xeon).", "melt, quench and vibrations of the glass with PET-MAD, 6 runs (133 atoms): 2,557 to 3,021 s each on 4 vCPUs (AMD EPYC).", "r²SCAN relaxation of the glass in our DFT code, 6 runs (133 atoms): 213 to 528 s each on 16 vCPUs (AMD EPYC).", "levels of the glass in our DFT code, once with HSE06 and twice with dielectric-dependent PBE0, 6 runs (133 atoms): 305 to 602 s each on 16 vCPUs (AMD EPYC).", "melt and quench of the insulator on the channel with PET-MAD, 10 runs (252 atoms): 583 to 1,284 s each on 16 vCPUs (AMD EPYC, Intel Xeon).", "r²SCAN relaxation of the stack in our DFT code, 10 runs (252 atoms): 87 to 250 s each on 16 vCPUs (AMD EPYC, Intel Xeon)."]}